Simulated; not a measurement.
{"material": "amorphous SiO₂/largely crystalline HfO₂ with an oxide layer of 50% Be and 50% Ho, at 10.9×10¹⁴ cations/cm²", "family": "thinner and thicker dipole layers between amorphous silica and largely crystalline hafnia", "design": {"dopant": "Ho", "codopant": "Be", "share": 50, "cations": 12}, "added_cations_1e14_per_cm2": {"Be": 5.44, "Ho": 5.44}, "method": "Learned potentials made this structure. NEP89 quenched the two films, and PET-MAD relaxed them, and then, with every mass set to 25 u, melted the middle of the stack at 5000 K, held it at 3200 K for 4.5 ps, cooled it to 1400 K in 9 ps and then to 100 K, and relaxed it. r²SCAN in our DFT code at 500 eV (PAW, Γ point, dipole correction) then relaxed it for up to 12 steps, towards 0.12 eV/Å. Atoms tagged 0 stayed where the potentials put them, and those tagged 2 moved as one body. The undoped stacks' and crystalline oxides' values were calculated beforehand in our DFT code, with the same PAW files. A threshold shift is the vacuum step of a blank, which is the same stack with a layer of HfO₂, less this stack's. The learned potential is poor for open 4f shells, so it melted Y in place of Ho, and only the DFT relaxation tells the two apart. There Ho is trivalent, with its 4f electrons held in the core, so their levels are left out of the gap. The blank's layer has as many cations as this one. What HSE06 adds to the blank is taken from a blank with eight. No cell was tested for whether bonds still join the silica to the hafnia.", "check_against_measurements": "At this dose the method failed its check. With La, Al and Y, mean shifts from the blank were 0.37 V off, where predicting no shift gives 0.29, though the three came out in the measured order. From the stack with no layer, which wasn't the check's zero, they were 0.20 V off. The measured values were interpolated or scaled from other doses, and the other elements and quantities are unchecked at this one. No measured shift was compared for Be. No measured shift was compared for Ho.", "limits": "There is no silicon channel, gate metal or fixed charge, and the layer was put at the interface by hand. The potentials have no explicit long-range electrostatics. PET-MAD's energies favour large dipoles more than r²SCAN's do, so it probably exaggerates differences between layers. The slab's free faces can set its gap. The melt's height is fixed by an assumed volume for each oxide, which the added thickness mostly repeats.", "note": "This is one small glass. Its step scatters from glass to glass by 0.6 to 1.2 V, depending on the layer, so only the mean of many is a prediction. A state's shares are as our DFT code divides it among the atoms, and another division would give other shares.", "caution": "Some of these results are doubtful; see the notes after them.", "zero_of_the_shifts": "The blank only adds HfO₂ to HfO₂, which should shift nothing, yet its vacuum step lies 0.41 ± 0.05 V from that of the stack with no layer, for an unknown cause. So the zero of these shifts is unsure by about that much, and those from the blank were mostly more negative than the measured ones. This layer's mean shift is negative from the blank and positive from the stack with no layer, so the calculation doesn't show which way it moves a threshold.", "threshold_shift_of_all_cells_V": {"mean": -0.375, "standard_error": 0.075, "cells": 128, "mean_from_the_stack_with_no_layer": 0.035}, "r2SCAN": {"vacuum_step_hafnia_less_silica_eV": -2.032, "slab_gap_eV": 3.642, "highest_filled_state_shares": {"O": 0.95, "Si": 0.03, "Hf": 0.0, "Ho": 0.02, "Be": 0.0}, "lowest_empty_state_shares": {"O": 0.4, "Si": 0.0, "Hf": 0.6, "Ho": 0.0, "Be": 0.0}, "threshold_shift_V": 0.277, "largest_force_left_eV_per_angstrom": 0.061, "dopants": {"Be": {"effective_coordination_number": 3.18, "oxygen_bond_angstrom": 1.568, "share_of_its_oxygens_on_Si": 0.41, "share_of_its_oxygens_on_Hf": 0.29}, "Ho": {"effective_coordination_number": 5.4, "oxygen_bond_angstrom": 2.257, "share_of_its_oxygens_on_Si": 0.32, "share_of_its_oxygens_on_Hf": 0.54}}, "Si_O_Si_bridges": 43, "oxygens_on_one_Si": 10, "O_O_bonds": 0}, "structure_from_the_learned_potentials": {"cell_angstrom": [10.5, 10.5, 29.0], "elements": "O Si O Si O O O O O O Si O Si O O O O Si O Si O O O Si O O Si O O O O Si Si Si O O Si O Si O O O O O O O Si Si Si O Si O Si Si O Si O O O O Si O Si Si O O O O O O Si O O Hf O O Hf Hf Hf Hf O Hf O O Hf O Hf Hf Hf Hf O Hf O O O Hf O O Hf Hf O O O O O O O O O O O Hf Hf O O O O O Hf O Hf Hf O Hf Hf O O O Hf O O O O O O O Hf O O O O O O O O O O O Ho Be O O O O O O Be Ho Ho Be O Be Ho O Ho Be Be O O Ho O", "tags": "011100111010010010100100011001100000111000110001110100000111101111111011211212222112122221111221122112222122121211212221211211122221121111121211111111111111111111111111111", "positions_angstrom": [[3.092, 1.121, 7.483], [8.196, 8.357, 10.509], [5.293, 5.536, 9.728], [4.796, 9.568, 11.575], [2.183, 6.984, 5.692], [3.866, 6.94, 7.732], [1.864, 2.141, 9.578], [7.066, 8.838, 9.452], [3.453, 7.922, 14.843], [9.058, 6.115, 8.401], [4.603, 7.555, 13.758], [5.565, 9.463, 7.324], [1.804, 0.98, 8.448], [0.321, 6.28, 10.521], [3.583, 2.873, 5.669], [0.832, 9.074, 6.33], [8.048, 1.35, 10.188], [8.568, 6.41, 6.89], [1.828, 10.119, 9.408], [7.041, 9.083, 7.886], [3.903, 4.361, 7.966], [7.627, 7.235, 11.482], [1.005, 6.893, 8.003], [4.42, 4.039, 6.452], [9.868, 6.897, 6.001], [7.547, 10.152, 15.371], [2.284, 2.899, 10.991], [9.535, 0.22, 5.322], [8.294, 2.97, 7.951], [8.501, 9.687, 11.47], [2.054, 8.175, 11.298], [8.001, 0.454, 5.855], [0.483, 0.132, 6.057], [3.167, 1.306, 5.878], [6.786, 10.088, 5.117], [8.024, 4.979, 6.268], [3.355, 7.231, 11.097], [4.546, 8.243, 10.642], [10.011, 3.802, 11.716], [7.524, 7.674, 7.132], [7.779, 2.079, 5.676], [0.487, 0.898, 7.504], [5.119, 8.935, 13.071], [9.614, 5.265, 12.494], [7.997, 10.326, 7.384], [5.934, 3.531, 6.658], [3.774, 6.914, 6.088], [7.951, 2.856, 9.576], [1.946, 9.797, 11.001], [9.58, 8.259, 9.628], [7.532, 3.424, 6.6], [2.292, 2.107, 12.379], [3.947, 5.738, 8.839], [5.308, 9.598, 5.727], [4.627, 8.132, 5.376], [0.841, 7.464, 6.479], [4.285, 0.281, 5.31], [3.768, 3.57, 10.704], [3.382, 10.347, 11.568], [9.646, 8.09, 17.904], [7.485, 0.525, 11.461], [4.343, 5.45, 5.624], [10.298, 6.871, 9.136], [5.313, 4.172, 10.656], [5.641, 4.502, 12.189], [1.435, 6.221, 13.14], [0.701, 10.228, 11.935], [2.905, 6.136, 10.017], [7.488, 1.041, 12.954], [1.712, 0.873, 5.245], [0.248, 6.493, 12.128], [1.036, 3.955, 11.159], [3.719, 3.132, 21.876], [6.433, 8.255, 18.372], [5.343, 3.329, 18.474], [8.919, 8.378, 23.831], [1.146, 8.575, 18.521], [10.216, 3.127, 23.459], [2.305, 8.38, 22.358], [4.968, 3.128, 23.461], [6.44, 10.128, 22.069], [3.329, 9.368, 16.38], [7.991, 3.01, 18.172], [8.968, 6.627, 21.873], [8.995, 9.884, 19.717], [8.919, 1.38, 23.831], [10.216, 6.627, 23.459], [10.217, 10.127, 23.46], [7.553, 1.378, 22.355], [1.21, 4.642, 18.353], [2.49, 8.52, 20.261], [3.805, 2.966, 19.696], [8.135, 1.357, 20.177], [8.968, 10.126, 21.874], [3.67, 8.381, 23.834], [6.666, 1.599, 18.491], [9.372, 5.536, 17.962], [3.67, 4.884, 23.835], [2.304, 4.881, 22.359], [3.674, 6.892, 19.546], [4.15, 4.541, 14.445], [0.86, 4.878, 23.881], [3.67, 1.381, 23.834], [8.92, 4.879, 23.832], [1.191, 6.63, 22.07], [5.117, 1.191, 19.776], [8.97, 3.128, 21.873], [6.113, 8.377, 23.879], [0.245, 2.806, 18.507], [6.441, 3.127, 22.07], [3.121, 7.772, 17.819], [4.967, 10.127, 23.46], [1.33, 1.346, 17.484], [4.984, 8.656, 19.767], [6.112, 1.377, 23.882], [7.426, 7.044, 17.185], [1.19, 3.128, 22.072], [1.191, 10.13, 22.071], [7.554, 4.878, 22.356], [5.44, 6.397, 18.823], [2.303, 1.379, 22.359], [9.614, 6.574, 19.781], [7.777, 8.224, 20.064], [7.553, 8.378, 22.356], [3.749, 10.205, 19.864], [3.007, 0.843, 15.956], [1.526, 5.121, 16.517], [3.719, 10.129, 21.875], [4.967, 6.627, 23.459], [6.44, 6.627, 22.068], [3.719, 6.631, 21.875], [5.331, 9.291, 16.851], [7.496, 10.141, 18.235], [0.862, 8.378, 23.883], [2.744, 2.946, 17.887], [2.542, 1.434, 20.253], [9.171, 3.311, 19.78], [2.928, 4.851, 19.837], [7.902, 4.912, 20.189], [0.862, 1.377, 23.883], [10.388, 8.49, 20.236], [6.112, 4.877, 23.881], [0.031, 4.774, 20.212], [10.487, 10.489, 18.404], [9.586, 10.134, 13.894], [3.96, 6.574, 12.53], [1.267, 8.807, 16.33], [9.936, 7.821, 12.619], [8.111, 6.674, 13.489], [4.431, 4.91, 13.006], [5.841, 6.654, 14.335], [5.962, 0.042, 11.115], [9.476, 7.098, 15.395], [6.023, 4.464, 16.103], [0.249, 1.128, 15.894], [9.886, 2.671, 12.818], [8.102, 0.21, 14.052], [4.398, 2.936, 16.204], [9.571, 9.617, 16.126], [6.328, 10.407, 16.237], [5.888, 1.349, 16.657], [9.025, 6.853, 16.971], [1.261, 6.75, 15.215], [6.407, 3.25, 9.904], [6.962, 4.992, 17.963], [5.379, 5.267, 15.038], [9.905, 9.429, 12.502], [8.999, 3.733, 10.441], [2.565, 10.242, 18.199], [0.731, 1.293, 13.631], [1.144, 6.61, 18.983]]}, "structure_after_r2SCAN": {"cell_angstrom": [10.5, 10.5, 29.0], "elements": "O Si O Si O O O O O O Si O Si O O O O Si O Si O O O Si O O Si O O O O Si Si Si O O Si O Si O O O O O O O Si Si Si O Si O Si Si O Si O O O O Si O Si Si O O O O O O Si O O Hf O O Hf Hf Hf Hf O Hf O O Hf O Hf Hf Hf Hf O Hf O O O Hf O O Hf Hf O O O O O O O O O O O Hf Hf O O O O O Hf O Hf Hf O Hf Hf O O O Hf O O O O O O O Hf O O O O O O O O O O O Ho Be O O O O O O Be Ho Ho Be O Be Ho O Ho Be Be O O Ho O", "tags": "011100111010010010100100011001100000111000110001110100000111101111111011211212222112122221111221122112222122121211212221211211122221121111121211111111111111111111111111111", "positions_angstrom": [[3.092, 1.121, 7.483], [8.247, 8.407, 10.487], [5.329, 5.558, 9.68], [4.884, 9.72, 11.367], [2.183, 6.984, 5.692], [3.866, 6.94, 7.732], [1.831, 2.129, 9.576], [7.084, 8.83, 9.449], [3.616, 8.152, 14.606], [9.058, 6.115, 8.401], [4.795, 7.755, 13.568], [5.565, 9.463, 7.324], [1.804, 0.98, 8.448], [0.374, 6.349, 10.476], [3.583, 2.873, 5.669], [0.832, 9.074, 6.33], [8.223, 1.438, 10.135], [8.568, 6.41, 6.89], [1.872, 10.089, 9.327], [7.041, 9.083, 7.886], [3.903, 4.361, 7.966], [7.742, 7.299, 11.507], [1.005, 6.893, 8.003], [4.42, 4.039, 6.452], [9.868, 6.897, 6.001], [7.695, 10.244, 15.164], [2.308, 2.975, 10.908], [9.535, 0.22, 5.322], [8.294, 2.97, 7.951], [8.549, 9.762, 11.411], [2.144, 8.275, 11.283], [8.001, 0.454, 5.855], [0.483, 0.132, 6.057], [3.167, 1.306, 5.878], [6.786, 10.088, 5.117], [8.024, 4.979, 6.268], [3.44, 7.353, 11.006], [4.584, 8.378, 10.472], [10.047, 3.932, 11.655], [7.524, 7.674, 7.132], [7.779, 2.079, 5.676], [0.487, 0.898, 7.504], [5.289, 9.117, 12.852], [9.717, 5.389, 12.481], [7.997, 10.326, 7.384], [5.934, 3.531, 6.658], [3.774, 6.914, 6.088], [7.997, 2.936, 9.567], [2.029, 9.876, 10.923], [9.606, 8.304, 9.574], [7.532, 3.424, 6.6], [2.399, 2.258, 12.327], [3.947, 5.738, 8.839], [5.308, 9.598, 5.727], [4.627, 8.132, 5.376], [0.841, 7.464, 6.479], [4.285, 0.281, 5.31], [3.773, 3.611, 10.53], [3.463, 10.485, 11.423], [9.838, 8.351, 17.673], [7.555, 0.62, 11.348], [4.343, 5.45, 5.624], [10.295, 6.899, 9.107], [5.32, 4.18, 10.592], [5.579, 4.5, 12.132], [1.59, 6.293, 13.014], [0.797, 10.364, 11.826], [2.946, 6.194, 10.024], [7.512, 1.158, 12.83], [1.712, 0.873, 5.245], [0.362, 6.593, 12.066], [1.061, 4.032, 11.055], [3.954, 3.408, 21.533], [6.664, 8.498, 18.046], [5.589, 3.592, 18.13], [9.154, 8.654, 23.488], [1.375, 8.832, 18.238], [10.451, 3.403, 23.116], [2.54, 8.656, 22.015], [5.203, 3.404, 23.118], [6.675, 10.404, 21.726], [3.51, 9.646, 16.075], [8.226, 3.274, 17.814], [9.204, 6.903, 21.53], [9.227, 10.136, 19.399], [9.154, 1.656, 23.488], [10.451, 6.903, 23.116], [10.452, 10.403, 23.117], [7.788, 1.654, 22.012], [1.466, 4.889, 18.09], [2.73, 8.798, 19.933], [4.058, 3.221, 19.364], [8.358, 1.635, 19.836], [9.203, 10.403, 21.53], [3.905, 8.657, 23.491], [6.913, 1.862, 18.148], [9.553, 5.793, 17.687], [3.905, 5.16, 23.492], [2.539, 5.157, 22.016], [3.912, 7.157, 19.212], [4.253, 4.852, 14.398], [1.095, 5.154, 23.538], [3.905, 1.657, 23.49], [9.155, 5.155, 23.489], [1.426, 6.906, 21.727], [5.364, 1.457, 19.439], [9.205, 3.404, 21.53], [6.348, 8.653, 23.536], [0.477, 3.07, 18.213], [6.676, 3.403, 21.727], [3.316, 8.023, 17.505], [5.202, 10.403, 23.117], [1.55, 1.598, 17.211], [5.221, 8.891, 19.45], [6.347, 1.654, 23.539], [7.64, 7.29, 16.842], [1.426, 3.404, 21.729], [1.426, 10.406, 21.728], [7.789, 5.154, 22.012], [5.656, 6.646, 18.455], [2.538, 1.655, 22.016], [9.844, 6.844, 19.478], [7.992, 8.488, 19.744], [7.788, 8.654, 22.013], [4.012, 10.465, 19.528], [3.168, 1.115, 15.67], [1.712, 5.357, 16.262], [3.954, 10.405, 21.532], [5.202, 6.903, 23.116], [6.675, 6.903, 21.725], [3.954, 6.907, 21.532], [5.492, 9.542, 16.602], [7.738, 10.395, 17.908], [1.097, 8.654, 23.54], [2.991, 3.201, 17.59], [2.791, 1.693, 19.913], [9.383, 3.59, 19.437], [3.179, 5.114, 19.529], [8.096, 5.166, 19.86], [1.097, 1.653, 23.54], [10.617, 8.754, 19.963], [6.347, 5.153, 23.538], [0.249, 5.037, 19.906], [10.731, 10.741, 18.143], [9.711, 10.312, 13.737], [4.121, 6.732, 12.411], [1.457, 9.088, 16.06], [10.094, 7.953, 12.539], [8.304, 6.856, 13.508], [4.452, 5.105, 12.92], [6.03, 6.889, 14.178], [6.038, 0.206, 10.897], [9.744, 7.358, 15.211], [6.35, 4.644, 15.764], [0.384, 1.345, 15.694], [9.934, 2.777, 12.732], [8.223, 0.342, 13.871], [4.639, 3.185, 15.929], [9.746, 9.846, 15.924], [6.49, 10.617, 15.974], [6.097, 1.575, 16.343], [9.248, 7.108, 16.729], [1.488, 7.004, 15.014], [6.437, 3.247, 9.894], [7.195, 5.247, 17.634], [5.583, 5.505, 14.84], [10.016, 9.56, 12.381], [8.991, 3.891, 10.415], [2.802, 10.5, 17.898], [0.823, 1.441, 13.491], [1.364, 6.868, 18.683]]}, "notes_on_the_results": {"known_limit": "Where our DFT code holds a lanthanide's 4f shell in the core, it uses pslibrary's PAW files with an added f projector. That projector was set by agreement with VASP, so a repeat in VASP isn't wholly independent. "}, "run_times": ["melt and quench of 2 cells with the learned potential PET-MAD, 64 runs (171 atoms): 2,297 to 5,352 s each on 4 vCPUs (AMD EPYC, Intel Xeon).", "r²SCAN relaxation in our DFT code, 128 runs (171 atoms): 134 to 730 s each on 16 vCPUs (AMD EPYC, Intel Xeon).", "HSE06 single point in our DFT code, 4 runs (171 atoms): 404 to 484 s each on 16 vCPUs (AMD EPYC)."]}